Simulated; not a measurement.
{"formula": "Tl2Cu3CrF12", "space_group": "C2/m", "property": "electric field gradients and quadrupole couplings", "method": {"name": "r²SCAN+U (U = 3 eV on Cu and 1 eV on Cr)", "program": "dft", "known_error": "In our tests on 74 crystals, none a known magnet or with a U, 83 quadrupole couplings lay typically 10% from the measured ones, but small ones can be far off, and in four salts with nearly degenerate d orbitals Fe's Mössbauer splittings were mostly 1.6 to 3 times too large."}, "notes": ["The gradients are for atoms at rest. Vzz is the tensor's principal value of largest size. A coupling is the size of eQVzz/h, for the isotope's tabulated quadrupole moment Q (Stone, IAEA, INDC(NDS)-0833, 2021). A site's number counts its element's sites in the structure's order.", "Spin–orbit coupling is left out, which can move the gradients at and beside Tl. In our tests it moved some heavy elements' by next to nothing, and Bi's in Bi₂Se₃ by over half.", "We haven't compared a gradient at Tl with measurement, so the known error doesn't cover it.", "The gradients are those of the magnetic state, whose order, uneven filling of the orbitals or slight distortion can give a site a gradient or an asymmetry that the structure's symmetry forbids. Where it makes a site's atoms differ, the largest is given. An NQR line leaves out the hyperfine field of that order, which would split it.", "The remaining notes are on the crystal's structure and ground state.", "In our tests on five chlorides and bromides, the gap in r²SCAN with a U was up to 1.5 eV too narrow. We have tested no fluoride, whose gap may be several eV too narrow.", "r²SCAN+U can choose the wrong magnetic order, or give one to a crystal that really has none.", "Where Cu is beyond divalent, the gap and the moments can be false: r²SCAN with a U gave both to LaCuO₃, whose films are paramagnetic metals (Wang et al., arXiv:2504.07369, 2025).", "With a U, an order of the d orbitals can distort a crystal far more than it really does."], "caution": "The crystal's structure or ground state is in some doubt; see the notes after the results.", "values": {"sites": {"Tl": {"Vzz_1e21_V_per_m2": 1.79, "asymmetry": 0.69}, "Cu1": {"Vzz_1e21_V_per_m2": -23.6, "asymmetry": 0.05, "Vzz_axis": "at 89° to its shortest bond (to F)", "isotope": "63Cu", "quadrupole_coupling_size_MHz": 126, "highest_NQR_line_MHz": 62.9}, "Cu2": {"Vzz_1e21_V_per_m2": -22.1, "asymmetry": 0.09, "Vzz_axis": "at 89° to its shortest bond (to F)", "isotope": "63Cu", "quadrupole_coupling_size_MHz": 118, "highest_NQR_line_MHz": 58.8}, "Cr": {"Vzz_1e21_V_per_m2": -11.5, "asymmetry": 0.04, "isotope": "53Cr", "quadrupole_coupling_size_MHz": 41.8, "highest_NQR_line_MHz": 20.9}, "F1": {"Vzz_1e21_V_per_m2": 10.1, "asymmetry": 0.25}, "F2": {"Vzz_1e21_V_per_m2": 9.96, "asymmetry": 0.71}, "F3": {"Vzz_1e21_V_per_m2": 8.97, "asymmetry": 0.62}, "F4": {"Vzz_1e21_V_per_m2": 10.2, "asymmetry": 0.76}}}, "structure": {"cell": {"a": 12.054, "b": 6.99, "c": 7.689, "beta": 122.58}, "sites": [["Tl", "4i", 0.3752, 0, 0.6859], ["Cu", "2a", 0, 0, 0], ["Cu", "4e", 0.25, 0.25, 0], ["Cr", "2c", 0, 0, 0.5], ["F", "4i", 0.0731, 0, 0.3395], ["F", "4i", 0.3257, 0, 0.0687], ["F", "8j", 0.117, 0.1837, 0.6595], ["F", "8j", 0.1264, 0.1989, 0.0756]], "relaxed_in": "r²SCAN+U (U = 3 eV on Cu and 1 eV on Cr)", "starting_structure": "a calculated one from the Alexandria database"}, "ground_state": {"method": "r²SCAN+U", "program": "dft", "energy_above_hull_meV_per_atom": 47, "magnetic_order": "ferrimagnetic"}, "notes_on_the_results": {"notes": ["By Löwdin's projections, Cu1's d orbitals hold 9.15 electrons, and dxy + dx²−y² − (dxz + dyz)/2 − dz² is −0.78, with z along the axis of Vzz; Cu2's d orbitals hold 9.14 electrons, and dxy + dx²−y² − (dxz + dyz)/2 − dz² is −0.77, with z along the axis of Vzz. These counts move charge from anions to cations, so they compare only between sites with like neighbours, and to about 0.03 electron. A positive imbalance makes Vzz more positive, but uneven p orbitals, which aren't counted, often outweigh it.", "The remaining notes are on the crystal's structure and ground state.", "The crystal's relaxation began in space group R-3m with 18 atoms in the primitive cell, and didn't keep that symmetry.", "The electrons with a U may settle in several states, and this is the lowest that a search found in this cell."]}, "run_times": {"this_property": ["r²SCAN+U single point with electric field gradients (18 atoms, 144 k-points, spin-polarised): 47 s on 16 vCPUs (Intel Xeon).", "r²SCAN+U single point (18 atoms, 144 k-points, spin-polarised): 69 s on 16 vCPUs (Intel Xeon).", "Together these used 31 vCPU-minutes."]}}